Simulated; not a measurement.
{"formula": "Ag2MgGeS4", "space_group": "I-4", "property": "point defect", "of": {"defect": "Ag vacancy", "site": ["Ag", "2c", 0, 0.5, 0.25]}, "method": {"name": "r²SCAN supercell at one k-point, searched from several starting structures in PBEsol, corrected for its size, and set against HSE06's band edges", "program": "VASP 6.6.1, with our DFT code for the band edges and the permittivity, and pydefect 0.10.1 for the correction", "known_error": "This sort of defect wasn't checked systematically, but donors' levels deeper than 0.1 eV were 0.4 eV from measured ones on average, and anion vacancies' 0.6 eV; formation energies were 0.5 eV off for Schottky and Frenkel pairs, nearly all in halides, and a like calculation of neutral oxygen vacancies was 0.8 eV off."}, "notes": ["Charges from +1 to −1 were calculated, in a supercell of 48 atoms whose images lie 10.6 Å apart. There, at one mean-value k-point, away from Γ, VASP relaxed nine defect structures with PBEsol, and then, with r²SCAN, the best at each charge that the defect held. A relaxation stops, often at its first step in the second functional, once it is predicted to gain under 4 meV more in the first or 8 meV in the second, and that gain is counted. One that runs out of steps may have up to 50 meV left. The size correction (after Kumagai and Oba) uses a static permittivity of 7.9 to 8.3 by axis. Of two sites it is on the one that is lowest at a charge of −1, by 0.10 eV in PBEsol. Its other charges were started only there, and on another site its levels may differ.", "The remaining notes are on the crystal's structure and ground state.", "r²SCAN puts Cu's and Ag's filled d levels too high, so such a compound's gap is typically 0.6 to 1.1 eV too narrow, and can close."], "caution": "Some of these results are doubtful; see the notes after them.", "structure": {"cell": {"a": 5.754, "c": 10.812}, "sites": [["Ag", "2a", 0, 0, 0], ["Ag", "2c", 0, 0.5, 0.25], ["Mg", "2b", 0, 0, 0.5], ["Ge", "2d", 0, 0.5, 0.75], ["S", "8g", 0.217, 0.2689, 0.6314]], "relaxed_in": "r²SCAN", "starting_structure": "a calculated one, made by putting other elements into a structure from the Materials Project or the Crystallography Open Database and relaxing it with the learned potential PET-OMat"}, "values": {"host_band_gap_eV": 2.43, "stable_charges": [0, -1], "further_charges_may_be_stable": true, "transition_levels": [{"charges": "0/-1", "above_valence_band_eV": null, "below_conduction_band_eV": null}], "formation_energy_with_fermi_level_at_valence_band_top_eV": {"+1": 1.47, "0": null, "-1": 1.59}, "formation_energy_with_fermi_level_in_mid_gap_eV": 0.38, "growth_for_these_energies": {"favours_the_defect": "most", "chemical_potentials_from_elements_at_0_K_eV": {"Ag": -0.26}, "in_equilibrium_with": ["elemental S", "solid Ag₁₀Ge₃S₁₁ (structure by analogy)", "solid Ag₈GeS₆ from the Materials Project"]}, "opposite_growth": {"chemical_potentials_from_elements_at_0_K_eV": {"Ag": 0.0}, "in_equilibrium_with": ["elemental Ag"], "adds_to_formation_energy_eV": 0.26}}, "ground_state": {"method": "r²SCAN", "program": "our DFT code", "energy_above_hull_meV_per_atom": 3, "magnetic_order": "none"}, "notes_on_the_results": {"notes": ["Aligned by the mean electrostatic potential, HSE06's valence-band top lies 0.50 eV below r²SCAN's, and its conduction-band bottom 0.19 eV above r²SCAN's, whose gap is 1.73 eV with the supercell's settings. Unless it is said below, a deep level stays put while those edges move, so its depth changes by that edge's shift.", "The level (0/−1) isn't settled: at a charge of 0, the search for a trapped hole found only one that has at most a quarter of its orbital on any one atom, and whose depth this method can't give. Such a carrier can still be a small polaron that one atom shares with its neighbours. By r²SCAN or r²SCAN+rVV10, with the self-interaction taken out, most that we examined had over two thirds of their orbital on seven atoms. Whatever that state's energy, the charges +1 and −1 cross 0.06 eV above the valence-band top and 2.37 eV below the conduction-band bottom, so the acceptor level is at least that deep. It isn't known whether the defect can turn positive.", "At a charge of −1, its 4 nearest S (at first 2.59 Å away) move about 0.1 Å inwards.", "At a charge of +1 it or the atoms near it can rearrange, but the best such structure that was found misses being stable by 0.09 eV where it comes nearest: one S atom nearby moves 1.1 Å, and then has 1 S at 2.07 Å and 1 Ge at 2.39 Å, while one other S atom moves 0.9 Å.", "These energies put the crystal 3 meV per atom above its competing phases of other formulas, which is within the functional's error, so it is taken as level with them, which narrows the chemical potentials' range or fixes them.", "These further numbers aren't settled. At a charge of 0 the search for a trapped hole found one that is bound by 0.40 eV, but only 23% of it lies on its leading atom. The distortion that traps the hole costs 0.26 eV, so that its light would peak at 1.76 eV.", "With the Fermi level at the valence-band top, Mg on Ag's site and a distant vacancy of Mg together cost 1.0 eV less, so there this vacancy may turn into such a pair.", "These numbers aren't settled, and are only for information. With the Fermi level at the valence-band top, the formation energy came out at 1.38 eV or less at a charge of 0. A bound isn't a run's energy, but that of the next charge with a weakly bound carrier added.", "With the Fermi level less than 0.84 eV below the conduction-band bottom its energy is below zero, so it would form until it had pushed the Fermi level back.", "Only the nearest neighbours are listed, so longer bonds may be left out. HSE06 often makes so wide a gap too narrow, by a few tenths of an eV or, in the widest, by over 2 eV, so levels may lie further from one edge or both than is given, and one just inside the true gap may be missed. The edges' error also passes into the formation energies of charged states, and of those with a shallow or localised carrier."]}, "run_times": {"this_property": ["Our DFT code, r²SCAN single point (8 atoms, 4×4×4 k-mesh): 7 s on 4 vCPUs (AMD EPYC).", "Our DFT code, HSE06 single point with band energies (8 atoms, 4×4×4 k-mesh, bands at 1 k-point): 36 s on 16 vCPUs (AMD EPYC).", "Our DFT code, r²SCAN single point with band energies (8 atoms, 5×5×5 k-mesh, bands at 4 k-points): 7 s on 4 vCPUs (AMD EPYC).", "Our DFT code, r²SCAN DFPT Γ-point phonons, permittivity and Born charges with their ground state (8 atoms, 75 k-points, further k-points of its own for the field's response): 33 s on 16 vCPUs (AMD EPYC).", "pydefect, finite-size charge corrections, 12 runs: 2 to 3 s each on 4 vCPUs (Intel Xeon), summing to 25 s.", "Its runs, timed or not, include those on the perfect crystal, and any on an element, but not those behind its hull of competing phases."]}}